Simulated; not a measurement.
{"formula": "InTeBr", "space_group": "P2_1/c", "property": "Seebeck coefficient against doping and temperature", "of": {"carriers": "holes"}, "method": {"name": "Boltzmann equation at a constant relaxation time, on r²SCAN's bands with spin–orbit coupling and without rVV10", "program": "The DFT code and BoltzTraP2 26.3.1", "known_error": "In our only tests with gaps over 1 eV in r²SCAN, on three oxides and TiCoSb, whose gaps reach 2.2 eV, it fell short of all 14 measured coefficients, typically by a third."}, "notes": ["BoltzTraP2 interpolated the bands from 190 k-points that symmetry leaves distinct, and misses further points near the edges by about 1 meV.", "Each mass is that of one parabolic band with as many holes and the same conductivity or Seebeck coefficient.", "The values without an axis are for grains of all orientations side by side. In so low a symmetry the axes are the conductivity's principal ones, which are found anew at each doping and temperature.", "While one sign of carrier conducts, the coefficient depends on how the relaxation time changes with energy, and not on its length. The second set of values has scattering in proportion to the density of states, which in doped crystals missed measurements by more, nearly always falling short, and sometimes had the wrong sign.", "The highest power factor is sought among the dopings of 10¹⁷ to 10²¹ per cm³ that give the coefficient the carriers' own sign, and leave the Fermi level within 0.5 eV of the gap.", "Doping only moves the Fermi level in the static crystal's bands, which is crude at 10²¹ per cm³. Phonon drag and polarons are left out, and whether the crystal can be so doped or so heated isn't calculated.", "The remaining notes are on the crystal's structure and ground state.", "The gap in r²SCAN+rVV10 is typically 20 to 30% too narrow, by our tests.", "With spin–orbit coupling a gap in r²SCAN+rVV10 is usually too narrow, so it needn't be nearer the real one than the gap without."], "caution": "Some of these results are doubtful; see the notes after them.", "values": {"net_doping_per_cm3": [1e+18, 1e+19, 1e+20, 1e+21], "seebeck_coefficient_microvolt_per_K": {"300 K": [462, 269, 111, 35], "600 K": [573, 377, 195, 75], "900 K": [645, 448, 258, 109]}, "seebeck_coefficient_with_scattering_by_density_of_states_microvolt_per_K": {"300 K": [388, 198, 51, -16], "600 K": [491, 295, 115, -7], "900 K": [557, 359, 169, 18]}, "seebeck_coefficient_by_axis_microvolt_per_K": {"best conducting": {"300 K": [459, 266, 104, 29], "600 K": [562, 365, 182, 70], "900 K": [632, 434, 245, 104]}, "second": {"300 K": [464, 272, 122, 45], "600 K": [588, 391, 211, 91], "900 K": [656, 458, 267, 128]}, "third": {"300 K": [470, 278, 125, 38], "600 K": [597, 400, 220, 68], "900 K": [673, 475, 285, 99]}}, "conductivity_over_relaxation_time_1e18_per_ohm_m_s": {"300 K": [0.038, 0.37, 3.0, 15], "600 K": [0.027, 0.27, 2.4, 14], "900 K": [0.02, 0.2, 1.9, 12]}, "conductivity_over_relaxation_time_by_axis_1e18_per_ohm_m_s": {"best conducting": {"300 K": [0.075, 0.73, 5.8, 22], "600 K": [0.051, 0.5, 4.4, 21], "900 K": [0.035, 0.35, 3.2, 19]}, "second": {"300 K": [0.021, 0.2, 1.7, 12], "600 K": [0.016, 0.16, 1.5, 11], "900 K": [0.013, 0.13, 1.2, 9.3]}, "third": {"300 K": [0.018, 0.18, 1.6, 12], "600 K": [0.015, 0.15, 1.4, 10], "900 K": [0.012, 0.12, 1.2, 8.3]}}, "undoped_seebeck_coefficient_microvolt_per_K": {"900 K": -192}, "undoped_seebeck_coefficient_with_scattering_by_density_of_states_microvolt_per_K": {"900 K": 48}, "undoped_seebeck_coefficient_by_axis_microvolt_per_K": {"best conducting": {"900 K": -485}, "second": {"900 K": -545}, "third": {"900 K": 584}}, "undoped_conductivity_over_relaxation_time_1e18_per_ohm_m_s": {"900 K": 3.2e-05}, "undoped_conductivity_over_relaxation_time_by_axis_1e18_per_ohm_m_s": {"best conducting": {"900 K": 3.9e-05}, "second": {"900 K": 3e-05}, "third": {"900 K": 2.8e-05}}, "undoped_carriers_of_each_sign_per_cm3": {"900 K": 680000000000000.0}, "fermi_level_below_the_valence_band_top_eV": {"300 K": [-0.07, -0.01, 0.08, 0.27], "600 K": [-0.22, -0.1, 0.04, 0.25], "900 K": [-0.4, -0.22, -0.03, 0.21]}, "conductivity_mass_in_electron_masses": {"300 K": [0.75, 0.77, 0.93, 1.8], "600 K": [1.0, 1.0, 1.2, 2.0], "900 K": [1.4, 1.4, 1.5, 2.3]}, "seebeck_mass_in_electron_masses": {"300 K": [0.78, 0.79, 0.88, 1.2], "600 K": [0.93, 0.93, 0.99, 1.3], "900 K": [1.1, 1.1, 1.1, 1.3]}, "highest_power_factor_over_relaxation_time_1e10_W_per_m_K2_s": {"300 K": 3.8, "600 K": 9.9, "900 K": 16}, "doping_at_that_power_factor_per_cm3": {"300 K": 6e+19, "600 K": 2e+20, "900 K": 4e+20}, "seebeck_coefficient_at_that_power_factor_microvolt_per_K": {"300 K": 137, "600 K": 145, "900 K": 156}, "gap_of_these_bands_eV": 1.95}, "structure": {"cell": {"a": 7.361, "b": 7.608, "c": 8.395, "beta": 117.54}, "sites": [["In", "4e", 0.0223, 0.2001, 0.382], ["Te", "4e", 0.2208, 0.6294, 0.9419], ["Br", "4e", 0.3168, 0.0994, 0.0828]], "relaxed_in": "r²SCAN+rVV10", "starting_structure": "a measured one from the Crystallography Open Database"}, "ground_state": {"method": "r²SCAN+rVV10", "program": "dft", "energy_above_hull_meV_per_atom": 0, "magnetic_order": "none"}, "notes_on_the_results": {"notes": ["The bands have a gap of 1.95 eV, against a gap of 2.11 eV without spin–orbit coupling.", "Within 0.3 eV of their top, the valence bands have maxima at Γ (one valley).", "The undoped values hang on the gap, and the coefficient above all on the assumption that electrons and holes have the same relaxation time. At 900 K the two sets disagree even in its sign, so the bands alone don't settle it. At 900 K they hold only for a perfect crystal, since a real one's defects can outnumber so few carriers. At 900 K the coefficient can be tens of μV/K off, since the sums count no state over 18 kT from the Fermi level. At 300 and 600 K the gap is too wide for the sums to give them."]}, "run_times": {"this_property": ["r²SCAN single point, 2 runs (12 atoms): 12 s (3×3×3 k-mesh) and 30 s (96 k-points) on 4 vCPUs (AMD EPYC).", "r²SCAN single point with band energies (12 atoms, 3×3×3 k-mesh, bands at 75 k-points): 13 s on 16 vCPUs (AMD EPYC).", "r²SCAN single point with band energies, 4 runs (12 atoms, 3×3×3 k-mesh): from 11 s (bands at 6 k-points) to 15 s (bands at 16 k-points) on 4 vCPUs (AMD EPYC), summing to 51 s.", "r²SCAN+SOC single point with band energies, 2 runs (12 atoms, 3×3×3 k-mesh): 20 s (bands at 5 k-points) and 69 s (bands at 33 k-points) on 4 vCPUs (AMD EPYC).", "r²SCAN+SOC single point with band energies, 2 runs (12 atoms, 3×3×3 k-mesh): 4 s (bands at 89 k-points) and 4 s (bands at 95 k-points) on one H100 GPU.", "BoltzTraP2, band interpolation and Boltzmann transport (12 atoms, 12 bands, 190 irreducible k-points): 11 s on 4 vCPUs (Intel Xeon).", "BoltzTraP2, band interpolation and search for valleys (12 atoms, 12 bands, 190 irreducible k-points): 8 s on 4 vCPUs (AMD EPYC).", "Together these used 17 vCPU-minutes and 8 s of an H100."]}}